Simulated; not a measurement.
{"formula": "C24H48N2O2", "space_group": "P-1", "property": "Bader charges", "method": {"name": "r²SCAN+rVV10, with Bader's analysis of the density", "program": "our DFT code", "known_error": "In our tests on over 100 crystals, our DFT code's and VASP's mean charges of an element differed by 0.01 e in the median, and by about 0.3 e at most, in perchlorates, where our DFT code's match a calculation with all the electrons."}, "notes": ["Sites are numbered by element in the order of the structure's list, and are given only where an element's atoms differ by 0.05 e or more.", "A Bader charge is not an oxidation state: in a salt it's usually smaller, and in an alloy it also counts how the atoms share the space.", "Our own script averages the atoms' charges, and gives any maximum of the density on a bond between two like atoms of a non-metal or metalloid to those atoms.", "The remaining notes are on the crystal's structure and ground state.", "In a crystal of molecules, the gap in r²SCAN+rVV10 was typically 35 to 45% narrower than by G₀W₀ in our tests."], "values": {"mean_charges_e": {"C": 0.07, "H": 0.04, "O": -0.69, "N": -1.11}, "charges_of_unlike_sites_e": {"C1": 0.02, "C2": 0.01, "C3": 0.02, "C4": 0.03, "C5": 0.36, "C6": 0.02, "C7": 0.0, "C8": 0.37, "C9": 0.02, "C10": 0.01, "C11": 0.01, "C12": 0.02, "H1": -0.02, "H2": -0.01, "H3": -0.01, "H4": 0.02, "H5": -0.01, "H6": 0.61, "H7": -0.01, "H8": -0.01, "H9": -0.01, "H10": -0.01, "H11": 0.0, "H12": 0.0, "H13": -0.01, "H14": 0.02, "H15": 0.0, "H16": 0.0, "H17": -0.01, "H18": -0.01, "H19": -0.02, "H20": -0.02, "H21": 0.0, "H22": 0.02, "H23": -0.02, "H24": 0.41}, "mean_basin_volumes_Å3": {"C": 7.9, "H": 6.3, "O": 15.1, "N": 11.0}}, "structure": {"cell": {"a": 5.094, "b": 10.122, "c": 11.069, "alpha": 84.75, "beta": 79.75, "gamma": 80.05}, "sites": [["C", "2i", 0.0159, 0.4105, 0.1563], ["C", "2i", 0.0161, 0.1817, 0.2664], ["C", "2i", 0.0494, 0.6668, 0.72], ["C", "2i", 0.3122, 0.3701, 0.1011], ["C", "2i", 0.3102, 0.1383, 0.2086], ["C", "2i", 0.3493, 0.3495, 0.5907], ["C", "2i", 0.3794, 0.2191, 0.0873], ["C", "2i", 0.3734, 0.8963, 0.288], ["C", "2i", 0.3653, 0.211, 0.5438], ["C", "2i", 0.3868, 0.7562, 0.2438], ["C", "2i", 0.3867, 0.1009, 0.647], ["C", "2i", 0.4066, 0.6471, 0.348], ["H", "2i", 0.0291, 0.8725, 0.644], ["H", "2i", 0.032, 0.4809, 0.8338], ["H", "2i", 0.0688, 0.3618, 0.3446], ["H", "2i", 0.1128, 0.8472, 0.793], ["H", "2i", 0.1102, 0.6131, 0.907], ["H", "2i", 0.1219, 0.9719, 0.1007], ["H", "2i", 0.164, 0.3717, 0.6579], ["H", "2i", 0.1855, 0.9194, 0.3538], ["H", "2i", 0.2622, 0.6392, 0.6795], ["H", "2i", 0.1902, 0.2063, 0.5005], ["H", "2i", 0.2026, 0.1147, 0.7162], ["H", "2i", 0.2121, 0.7537, 0.1994], ["H", "2i", 0.2228, 0.6622, 0.4173], ["H", "2i", 0.2612, 0.1918, 0.0225], ["H", "2i", 0.3593, 0.4233, 0.0115], ["H", "2i", 0.3367, 0.4272, 0.5156], ["H", "2i", 0.4007, 0.0026, 0.611], ["H", "2i", 0.4164, 0.5487, 0.3124], ["H", "2i", 0.44, 0.1585, 0.2722], ["H", "2i", 0.4394, 0.4, 0.1607], ["H", "2i", 0.4337, 0.2631, 0.8274], ["H", "2i", 0.4068, 0.8105, 0.9507], ["H", "2i", 0.4566, 0.8068, 0.5283], ["H", "2i", 0.4538, 0.0217, 0.8735], ["O", "2i", 0.0282, 0.0427, 0.9439], ["N", "2i", 0.3617, 0.9951, 0.1819]], "relaxed_in": "r²SCAN+rVV10", "starting_structure": "a measured one from the Crystallography Open Database"}, "ground_state": {"method": "r²SCAN+rVV10", "program": "our DFT code", "energy_above_hull_meV_per_atom": 99, "magnetic_order": "none"}, "notes_on_the_results": {"notes": ["The remaining notes are on the crystal's structure and ground state.", "Its volume ends 6% smaller than in the measured structure from which it began. The calculation leaves out thermal and zero-point expansion."]}, "run_times": {"this_property": ["Our DFT code, r²SCAN+rVV10 single point with Bader charges (76 atoms, 84 k-points): 33 s on 16 vCPUs (AMD EPYC)."]}}